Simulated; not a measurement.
{"property": "capture of carriers at a defect's level", "host": "β-Si₃N₄", "formula": "Si3N4", "space_group": "P6_3/m", "defect": "C on a site of N next to an interstitial H", "symbol": "C_N–H_i", "level": "(-1/-2)", "lies_on": "site 2 of N's 2 kinds (3 Si at a mean 1.74 Å in the crystal)", "method": "Every value is calculated by DFT, and not measured, in our plane-wave PAW DFT code. Each is under its method's name: the screened hybrid HSE06; DD-r²SCAN, which is r²SCAN with a share of 1/ε∞ = 0.248 of unscreened exact exchange; the middle-range hybrid HISS; or plain r²SCAN, whose gap is too narrow. The cell has 168 sites, on r²SCAN's lattice, with one mean-value k-point and smooth cutoffs centred on 480 eV (HSE06 and HISS) and 510 eV (DD-r²SCAN and r²SCAN). Each charge's start came from a search of many sites, shapes and spins in r²SCAN and HSE06, on an earlier build. HSE06 relaxed those starts. To find two states that a downhill path joins, one charge's structure is then given the other charge and relaxed. Each method relaxed both states at those spins, and followed each along the line through the minima, with closed shells kept unpolarised. Lower electronic states were searched for at both minima's structures, and not at the other points. The points take a looser SCF tolerance than the default, which moved a test's energy by under 0.2 meV. Where the carrier leaves its orbital on the defect, the difference of the two curves is extended as a straight line. Levels have Kumagai and Oba's correction (Phys. Rev. B 89, 195205), and count from that method's own band edges. The ions beyond the cell are added, as a second vibration that a point charge displaces, to the relaxation energies, Huang–Rhys factors, light, barriers and cross-sections. Cross-sections follow Alkauskas, Yan and Van de Walle (Phys. Rev. B 90, 075202), on each method's anharmonic curves. All take HSE06's electron–phonon coupling with the bands within 26 meV of the edge, uncorrected for the cell's charge, and a point charge's Sommerfeld factor at HSE06's harmonic mean mass. That analysis is by our own code. There is no spin–orbit coupling, dispersion term, vibrational entropy or narrowing of the gap by vibrations.", "lab_check": {"result": "This kind missed most of the marks that were set before it was compared with measurements. Only its levels passed. The figures are HSE06's, mostly for Si, Ge and GaN, and no gate oxide or silicon nitride was checked.", "levels": "Passed in HSE06 and DD-r²SCAN, and missed in the other two. 55 of 57 were found, and missed by 0.13 eV on average (10% of the gap), and by up to 0.67. DD-r²SCAN's missed by 0.13, HISS's by 0.18 and r²SCAN's by 0.28. Differences within a host missed by 0.14 eV, which is 90% of their mean size, though those over 0.2 eV had the right sign in 93% of pairs. The only three in oxides (Ga₂O₃ and ZnO) were all about 0.4 eV too shallow (34 to 71% of their depth). HSE06's gaps of GaN and AlN are 8% too narrow, and the other hybrids' 5 to 16% too wide. Oxides' gaps may be further off.", "relaxation_energies": "Missed. 20 were too large by 0.17 eV on average (53% of the measured mean), as an offset and not a factor, and the other hybrids' were larger still. In GaN about 0.07 eV of that comes from how the measured ones are defined. Changes within a host were good to 28%, and those over 0.1 eV had the right sign in 96% of pairs. Ten phonon energies were 37% too low, largely as they leave out the ions beyond the cell.", "light": "Missed. All 16 energies were too low, by 0.45 eV on average (17%; DD-r²SCAN's missed by 12% and HISS's by 11%) and by up to 1.3 in ZnO, though changes over 0.2 eV within a host all had the right sign. Ten widths in GaN were within 11% on average, but their order was unreliable.", "cross_sections": "Missed badly. 30 of 44 got a value. The 16 that release under three times their relaxation energy were off by a median factor of 10, and by up to 10⁵. The other 14 were off by a median factor of about 6,000, and by up to 10¹⁰ or more, nearly all too low, as were all 7 at attractive centres.", "barriers": "Missed. The cross-sections' own had a value for only 11, which missed by 0.02 eV on average, or as much as their size. Of the 16 classical barriers on the curves, 8 were under 0.1 eV, and the rest were 0.12 to 2.3 eV. So a high barrier or a small cross-section here doesn't show that the real capture is slow."}, "known_error": "A random sample, of 69 levels of 25 defects, was repeated in HSE06 in a cell about twice as large, at one k-point. In gaps over 2 eV the levels moved by 0.3% of the gap on average, the relaxation energies by 1.5% of their mean and the barriers by 5% of theirs. In narrower gaps those were 1.3%, 7% and 27%, the last mostly in a few cases. Cross-sections typically moved under twofold, but at worst by over 10⁵ (in Ge). By the later, fuller set of those repeats, about one in nine distances between the minima, and one in seven Huang–Rhys factors, moved by 10% or more. Searching 26 crossings in all coordinates changed their barriers by about 20% of their mean, and lowered 5 by over 0.1 eV. In a small cell, VASP's HSE06 repeated 172 sums of the two relaxation energies to 0.3% of their mean in the wider gaps, and to 0.5% in the narrower. In one more it ended in another electronic state, and was 55% higher. A barrier that rests on an extended curve is rough. Searching 61 defects again, with three times the random moves, found a lower state at 7 of their 183 stable charges (4%).", "definitions": "Q is the mass-weighted distance along the straight line from the higher charge's minimum (x = 0) to the lower's (x = 1). A charge's relaxation energy is its energy at the other's structure above its own minimum. Its phonon energy is from the cell's curvature along Q about that minimum, and its Huang–Rhys factor counts the phonons in its relaxation. A barrier on the curves is the least classical energy at which the two states meet, with the carrier at its band's edge. Tunnelling or a crossing off the line can make a real activation energy far lower, and a repulsive centre's field adds to it. Marcus's is (released − λ)²/4λ, for the mean relaxation energy λ, where the two are within twofold. A capture is inverted if it releases more than the final charge's relaxation energy. Light's energies are vertical ones, between the level and that band's edge. They're given where they lie in the gap and both charges keep the carrier on the defect, and don't show that it glows. A width is at half height, for a Gaussian. It takes one vibration along the line for all those in the cell, and so is narrower than they would give wherever soft and stiff ones both take part. A cross-section is for direct capture by many phonons alone, into one final structure, and is the coefficient over √(3kT/m), with the density-of-states mass. It leaves out capture through excited or hydrogen-like states, other vibrations, Auger capture and light, so a real one can be far larger. The carrier is taken to be in its band, though many oxides trap holes by themselves. A host's atom between the sites, with an empty site beside it, has sometimes just swung aside by about 1 Å, with its bonds whole. A small v is a vacancy.", "notes_with_values_in_HSE06_unless_they_name_another_method": ["Some of these results are doubtful; see the notes after them."], "band_gap_eV": {"HSE06": 5.77, "DD-r²SCAN": 6.95, "HISS": 6.62, "r²SCAN": 4.99}, "level_above_valence_band_eV": {"HSE06": 5.34, "DD-r²SCAN": 6.09, "HISS": 6.08, "r²SCAN": 4.77}, "distance_between_the_minima_u½Å": {"HSE06": 2.55, "DD-r²SCAN": 2.56, "HISS": 2.55, "r²SCAN": 2.59}, "longest_move_of_an_atom_Å": {"HSE06": 0.27, "DD-r²SCAN": 0.28, "HISS": 0.27, "r²SCAN": 0.28}, "part_of_each_relaxation_energy_from_ions_beyond_the_cell_eV": 0.21, "states": [{"charge": -1, "net_spin_μB": 1, "structure_in_HSE06": "One C lies on a 3-fold site of N, with 1 H at 1.11 Å and 3 Si at 1.82 Å. One H lies between the sites, with 1 C at 1.11 Å, 3 Si at 2.15 to 2.27 Å and 2 N at 2.54 Å. Those two atoms are 1.11 Å apart.", "relaxation_energy_eV": {"HSE06": 1.91, "DD-r²SCAN": 2.02, "HISS": 2.09, "r²SCAN": 1.89}, "phonon_energy_meV": {"HSE06": 44, "DD-r²SCAN": 47, "HISS": 48, "r²SCAN": 44}, "Huang_Rhys_factor": {"HSE06": 40.0, "DD-r²SCAN": 40.0, "HISS": 41.0, "r²SCAN": 40.0}}, {"charge": -2, "net_spin_μB": 0, "structure_in_HSE06": "One C lies 0.30 Å from a 3-fold site of N, with 1 H at 1.11 Å and 3 Si at 1.81 to 1.82 Å. One H lies between the sites, with 1 C at 1.11 Å, 3 Si at 2.18 to 2.29 Å and 2 N at 2.53 Å. Those two atoms are 1.11 Å apart. Of the host's other atoms, these have drawn together: Si–Si from 3.05 to 2.56 Å and Si–Si from 3.05 to 2.55 Å.", "relaxation_is_a_rough_one_from_an_extended_curve_in": "r²SCAN", "relaxation_energy_eV": {"HSE06": 1.4, "DD-r²SCAN": 1.52, "HISS": 1.53, "r²SCAN": 1.4}, "phonon_energy_meV": {"HSE06": 52, "DD-r²SCAN": 53, "HISS": 53, "r²SCAN": 51}, "Huang_Rhys_factor": {"HSE06": 24.0, "DD-r²SCAN": 27.0, "HISS": 27.0, "r²SCAN": 25.0}}], "electron_capture": {"reaction": "C_N–H_i(-1) + e⁻ → C_N–H_i(-2)", "centre": "repulsive", "energy_released_eV": {"HSE06": 0.43, "DD-r²SCAN": 0.86, "HISS": 0.55, "r²SCAN": 0.21}, "Marcus's_barrier_eV": {"HSE06": 0.23, "DD-r²SCAN": 0.12, "HISS": 0.22, "r²SCAN": 0.31}, "absorbed_light_that_frees_the_carrier_eV": {"HSE06": 2.34, "DD-r²SCAN": 2.89, "HISS": 2.64, "r²SCAN": 2.11}, "direct_multiphonon_cross_section_at_300_K_cm²": {"HSE06": 1.6e-21, "DD-r²SCAN": 2.9e-19, "HISS": 2.8e-21, "r²SCAN": 6.4e-23}, "its_range_among_the_hybrids_in_decades": 2.3, "in_HSE06": {"coupling_eV_per_u½Å": 0.026, "coupling_taken_at": "C_N–H_i(-2)", "Sommerfeld_factor_at_300_K": 0.0019, "coefficient_at_300_K_cm³_per_s": 2.3e-14, "cross_section_cm²": {"150 K": 5.5e-24, "450 K": 3.1e-20}, "its_activation_energy_near_300_K_eV": 0.21}}, "hole_capture": {"reaction": "C_N–H_i(-2) + h⁺ → C_N–H_i(-1)", "centre": "attractive", "energy_released_eV": {"HSE06": 5.34, "DD-r²SCAN": 6.09, "HISS": 6.08, "r²SCAN": 4.77}, "barrier_rests_on_an_extended_curve_in": "HSE06, DD-r²SCAN, HISS and r²SCAN", "barrier_on_the_curves_eV": {"DD-r²SCAN": "over 2.5", "HISS": "over 2.5"}, "Marcus's_barrier_eV": {"HSE06": 2.05, "DD-r²SCAN": "over 2.5", "HISS": "over 2.5", "r²SCAN": 1.48}, "emitted_light_eV": {"HSE06": 3.43, "DD-r²SCAN": 4.06, "HISS": 3.99, "r²SCAN": 2.88}, "its_width_at_0_K_eV": {"HSE06": 0.78, "DD-r²SCAN": 0.81, "HISS": 0.83, "r²SCAN": 0.78}, "doubts_on_the_cross_section": "An attractive centre often captures much faster through its hydrogen-like states.", "direct_multiphonon_cross_section_at_300_K_cm²": {"HSE06": "under 1e-24", "DD-r²SCAN": "under 1e-24", "HISS": "under 1e-24", "r²SCAN": 3.1e-23}, "in_HSE06": {"coupling_eV_per_u½Å": 0.072, "coupling_taken_at": "C_N–H_i(-2)", "Sommerfeld_factor_at_300_K": 41.0}}, "agreement_between_methods": {"the_level_lies": {"in the gap's upper half": "HSE06, DD-r²SCAN, HISS and r²SCAN"}, "the_lower_barrier_on_the_curves_is": {"the electron's": "HSE06, DD-r²SCAN, HISS and r²SCAN"}, "the_electron's_capture_is": {"not inverted": "HSE06, DD-r²SCAN, HISS and r²SCAN"}, "the_hole's_capture_is": {"inverted": "HSE06, DD-r²SCAN, HISS and r²SCAN"}, "range_of_λ_among_the_hybrids_as_percent_of_its_mean": 9}, "atoms_in_HSE06": {"orbital_that_takes_the_carrier": "By Löwdin's projections at x = 0.5 and one k-point, which can make like atoms differ, it has 18% on Si6 (mostly p), 18% on Si5 (mostly p), 11% on Si4 (mostly p), 8% on N3 (mostly p), 8% on N2 (mostly p) and 7% on N4 (mostly p), and 6% on the half of the atoms that is furthest from the defect.", "columns": "atom | place at x = 0, in Å from the defect's middle | move to x = 1, in Å | moments at x = 0 and 1, in μB | Bader charges likewise", "nearest_atoms": ["C1 | 0.29 0.47 0.00 | -0.02 -0.06 0.00 | 0.01 0.00 | -2.26 -2.25", "H1 | -0.29 -0.47 0.00 | -0.01 -0.06 0.00 | 0.01 0.00 | 0.03 0.02", "Si1 | -1.25 1.45 0.00 | 0.01 -0.02 0.00 | 0.01 0.00 | 3.13 3.13", "Si2 | 1.28 0.19 -1.50 | -0.01 -0.01 0.01 | 0.02 0.00 | 3.13 3.13", "Si3 | 1.29 0.19 1.50 | -0.01 -0.01 0.00 | 0.02 0.00 | 3.13 3.13", "N1 | -0.97 3.13 -0.01 | 0.09 -0.04 0.00 | 0.00 0.00 | -2.40 -2.39", "Si4 | 0.65 3.76 0.00 | 0.21 -0.18 0.00 | 0.05 0.00 | 3.18 2.79", "N2 | 1.43 3.37 1.48 | 0.01 0.09 0.16 | 0.06 0.00 | -2.43 -2.44", "N3 | 1.43 3.37 -1.49 | 0.01 0.09 -0.16 | 0.06 0.00 | -2.43 -2.44", "Si5 | 2.98 2.58 1.30 | -0.10 0.03 -0.07 | 0.20 0.00 | 2.98 2.73", "Si6 | 2.98 2.59 -1.30 | -0.10 0.03 0.08 | 0.20 0.00 | 2.97 2.70", "Si7 | 0.62 3.79 -2.93 | -0.03 0.04 -0.09 | 0.02 0.00 | 3.19 3.19", "N5 | 0.44 5.50 0.00 | 0.06 -0.07 0.00 | 0.00 0.00 | -2.39 -2.36", "N6 | 3.83 3.10 2.84 | 0.00 -0.01 0.01 | 0.00 0.00 | -2.37 -2.36", "N7 | 3.83 3.10 -2.85 | 0.00 -0.01 0.00 | 0.00 0.00 | -2.37 -2.36"]}, "curves_in_HSE06": {"columns": "x | Q in u½Å | the cell's energy in eV above its own minimum, of C_N–H_i(-1) | of C_N–H_i(-2). Brackets mark a point that the curve leaves out, as one charge's electrons are changing their state there or before it, and a dash one that wasn't obtained.", "points": ["-1.34 | -3.41 | 2.539 | –", "-0.97 | -2.47 | 1.388 | –", "-0.63 | -1.61 | 0.598 | (2.046)", "-0.30 | -0.76 | 0.136 | (1.589)", "0.00 | 0.00 | 0.000 | 1.190", "0.25 | 0.64 | 0.096 | 0.805", "0.50 | 1.28 | 0.395 | 0.417", "0.75 | 1.91 | 0.921 | 0.119", "1.00 | 2.55 | 1.705 | 0.000", "1.28 | 3.27 | 2.921 | 0.183", "1.50 | 3.82 | 4.131 | 0.623", "1.73 | 4.41 | 5.622 | 1.421", "1.96 | 5.00 | (7.202) | 2.621"]}, "host_crystal": {"primitive_cell_Å": ["0.0000 0.0000 -2.9061", "3.8027 -6.5865 0.0000", "-7.6055 0.0000 0.0000"], "supercell_matrix": [[0, 2, 1], [0, 1, -1], [-4, -1, 0]], "nearest_image_Å": 13.2, "means_over_directions_in_r²SCAN": {"optical_permittivity": 4.02, "static_permittivity": 7.75, "mean_longitudinal_optical_phonon_meV": 130}, "masses_of_one_band_and_valley_in_HSE06": {"electron": {"density_of_states": 0.71, "harmonic_mean": 0.47}, "hole": {"density_of_states": 1.0, "harmonic_mean": 0.96}}}, "notes_on_the_results": {"notes_with_values_in_HSE06_unless_they_name_another_method": ["C_N–H_i(-1) is never the lowest charge (a negative U), by at least 1.23 eV: 0 and -2 are equal at 4.59 eV from the valence band's edge.", "This C_N–H_i(-2) lies 1.98 eV above the lowest that was found at that charge, and so is metastable. The level between the two charges' lowest states is at 3.36 eV from the valence band's edge.", "In the search for starts this pair at -2 lay above its separated parts at every Fermi level, so there it isn't bound, and would last only while they can't move."]}, "run_times": ["HSE06 relaxation and search for lower electronic states in our DFT code, 4 runs (169 atoms): 17 to 31 s each on one H100.", "HSE06 in our DFT code: both charges' relaxations, the points of both curves, and the searches for lower electronic states (169 atoms): 139 s on one H100.", "HSE06 relaxation of the perfect supercell, and band edges in the primitive cell, in our DFT code (168 atoms): 27 s on one H200.", "HSE06 electron–phonon couplings with the band edges in our DFT code (169 atoms): 110 s on one H100.", "DD-r²SCAN in our DFT code: both charges' relaxations, the points of both curves, and the searches for lower electronic states (169 atoms): 208 s on one H100.", "DD-r²SCAN relaxation of the perfect supercell, and band edges in the primitive cell, in our DFT code (168 atoms): 17 s on one H200.", "HISS in our DFT code: both charges' relaxations, the points of both curves, and the searches for lower electronic states (169 atoms): 206 s on one H100.", "HISS relaxation of the perfect supercell, and band edges in the primitive cell, in our DFT code (168 atoms): 37 s on one H200.", "r²SCAN in our DFT code: both charges' relaxations, the points of both curves, and the searches for lower electronic states (169 atoms): 573 s on 32 vCPUs (AMD EPYC 9755).", "r²SCAN relaxation of the perfect supercell, and band edges in the primitive cell, in our DFT code (168 atoms): 12 s on 32 vCPUs (AMD EPYC)."]}